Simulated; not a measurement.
{"material": "amorphous SiO₂/largely crystalline HfO₂ with an oxide layer of 50% Eu and 50% Rb", "family": "dipole layers between amorphous silica and largely crystalline hafnia", "design": {"dopant": "Eu", "codopant": "Rb", "share": 50}, "added_cations_1e14_per_cm2": {"Eu": 3.63, "Rb": 3.63}, "method": "Learned potentials made this structure. NEP89 quenched the two films, and PET-MAD relaxed them, and then, with every mass set to 25 u, melted the middle of the stack at 5000 K, held it at 3200 K for 4.5 ps, cooled it to 1400 K in 9 ps and then to 100 K, and relaxed it. r²SCAN in VASP at 420 eV (PAW, Γ point, dipole correction) then relaxed it for up to 12 steps, towards 0.12 eV/Å. Atoms tagged 0 stayed where the potentials put them, and those tagged 2 moved as one body. A threshold shift is the vacuum step of a blank, which is the same stack with a layer of HfO₂, less this stack's. The learned potential is poor for open 4f shells, so it melted Y in place of Eu, and only the DFT relaxation tells the two apart. There Eu is trivalent, with its 4f electrons held in the core, so their levels are left out of the gap. Our DFT code has no PAW file of Eu, Gd or Yb with 4f in the core, so VASP calculated these cells. The undoped ones are our DFT code's.", "check_against_measurements": "This method missed its check: for six elements, differences between mean shifts were 0.32 V off, where 0.25 was allowed and predicting no change gives 0.44. That supports a large change's direction, and not its size. The other quantities are unchecked. No measured shift was compared for Eu. No measured shift was compared for Rb.", "limits": "There is no silicon channel, gate metal or fixed charge, and the layer was put at the interface by hand. The potentials have no explicit long-range electrostatics. PET-MAD's energies favour large dipoles more than r²SCAN's do, so it probably exaggerates differences between layers. The slab's free faces can set its gap. The melt's height is fixed by an assumed volume for each oxide, which the added thickness mostly repeats.", "note": "This is one small glass. Its step scatters from glass to glass by 0.6 to 1.2 V, depending on the layer, so only the mean of many is a prediction. A state's shares are of its weight inside VASP's PAW spheres, and another division would give other shares.", "zero_of_the_shifts": "The blank only adds HfO₂ to HfO₂, which should shift nothing, yet its vacuum step lies 0.26 ± 0.05 V from that of the stack with no layer, for an unknown cause. So the zero of these shifts is unsure by about that much, and those from the blank were mostly more negative than the measured ones.", "threshold_shift_of_all_cells_V": {"mean": -1.35, "standard_error": 0.097, "cells": 124, "mean_from_the_stack_with_no_layer": -1.085}, "r2SCAN": {"vacuum_step_hafnia_less_silica_eV": 2.216, "slab_gap_eV": 1.757, "highest_filled_state_shares": {"Si": 0.0, "O": 0.9, "Hf": 0.07, "Rb": 0.01, "Eu": 0.02}, "lowest_empty_state_shares": {"Si": 0.41, "O": 0.57, "Hf": 0.0, "Rb": 0.02, "Eu": 0.0}, "threshold_shift_V": -3.177, "largest_force_left_eV_per_angstrom": 0.263, "dopants": {"Eu": {"effective_coordination_number": 5.31, "oxygen_bond_angstrom": 2.294, "share_of_its_oxygens_on_Si": 0.16, "share_of_its_oxygens_on_Hf": 0.84}, "Rb": {"effective_coordination_number": 4.73, "oxygen_bond_angstrom": 2.847, "share_of_its_oxygens_on_Si": 0.68, "share_of_its_oxygens_on_Hf": 0.32}}, "Si_O_Si_bridges": 46, "oxygens_on_one_Si": 4, "O_O_bonds": 0}, "structure_from_the_learned_potentials": {"cell_angstrom": [10.5, 10.5, 29.0], "elements": "Si O Si O O Si Si O Si O O O O Si O Si O O O O Si O Si O O Si Si Si O O O O Si O O Si O O O Si O O O Si O Si O O O O O O O Si Si O O O O O O O Si Si Si O Si O O Si O O Hf Hf Hf Hf Hf O O O Hf Hf O Hf Hf O O O O O O Hf O O O O O O Hf Hf O Hf O O O O O O Hf O O O Hf O Hf O Hf Hf O O O O O Hf O Hf O O O O O Hf Hf O Hf Hf O O O O O O O O O O Rb O Eu Eu Eu O O Rb Rb Rb Eu O O O", "tags": "1111001010010000000001011110000101010010101000101011001100011111111100112221222221112211211212121111121211121212221211212212121212211221211121221111111111111111", "positions_angstrom": [[7.002, 4.733, 8.883], [5.748, 2.168, 11.376], [10.422, 3.221, 12.591], [2.36, 5.855, 12.84], [0.617, 8.298, 5.539], [5.634, 7.336, 8.219], [5.521, 3.844, 11.228], [6.863, 6.361, 8.669], [2.968, 3.167, 12.496], [8.092, 10.269, 7.615], [0.619, 5.64, 5.675], [4.886, 8.032, 9.45], [3.835, 1.949, 5.049], [0.667, 4.243, 6.505], [4.625, 6.351, 7.393], [8.202, 0.136, 6.021], [4.425, 3.103, 7.29], [7.179, 9.641, 5.209], [0.771, 4.534, 8.103], [8.822, 2.155, 8.249], [4.677, 1.736, 8.129], [5.709, 4.111, 9.573], [8.435, 2.931, 6.882], [2.488, 9.375, 9.563], [3.903, 3.978, 11.434], [2.204, 6.812, 11.626], [4.426, 1.275, 11.027], [1.352, 7.004, 6.135], [7.817, 1.752, 5.898], [5.42, 7.312, 5.047], [9.778, 3.491, 6.182], [10.344, 8.611, 9.689], [3.579, 0.453, 5.692], [6.431, 4.717, 12.143], [2.006, 3.444, 6.072], [3.845, 8.896, 10.355], [9.753, 10.49, 5.54], [1.272, 7.04, 7.768], [0.835, 7.702, 11.891], [5.799, 8.831, 5.613], [9.627, 1.921, 11.915], [2.869, 7.014, 5.586], [4.668, 10.159, 10.954], [7.788, 0.97, 8.664], [6.238, 1.427, 8.452], [0.658, 9.84, 6.037], [8.205, 4.624, 9.933], [2.009, 0.063, 5.482], [10.205, 6.048, 9.727], [0.725, 9.852, 7.646], [8.201, 0.522, 10.143], [9.705, 4.607, 12.037], [3.978, 0.544, 7.27], [3.627, 3.347, 5.894], [9.968, 8.231, 11.25], [0.41, 0.55, 10.051], [5.976, 8.555, 7.206], [4.214, 4.76, 5.296], [7.401, 4.099, 7.405], [2.201, 6.129, 10.093], [3.321, 3.482, 14.017], [3.902, 1.718, 9.541], [9.159, 5.531, 10.861], [1.09, 5.897, 8.958], [9.583, 0.592, 11.03], [3.325, 1.55, 12.178], [0.944, 9.744, 9.244], [9.532, 9.677, 11.888], [4.566, 9.791, 5.131], [4.319, 6.324, 5.791], [8.79, 7.075, 11.401], [3.395, 7.944, 11.568], [6.863, 4.418, 22.421], [9.45, 2.665, 23.52], [4.2, 9.668, 23.512], [2.458, 4.52, 18.632], [9.452, 9.665, 23.517], [8.303, 0.919, 23.945], [5.454, 6.166, 21.936], [2.732, 6.167, 22.132], [1.616, 4.418, 22.424], [5.186, 6.003, 19.857], [6.292, 7.858, 20.226], [0.062, 2.45, 19.9], [9.449, 6.164, 23.519], [5.494, 4.421, 23.896], [1.095, 4.33, 20.259], [3.959, 4.386, 20.171], [0.243, 7.92, 23.886], [4.202, 0.752, 19.54], [6.517, 4.378, 20.222], [1.616, 7.919, 22.416], [1.719, 9.774, 18.297], [8.302, 4.418, 23.948], [4.494, 8.65, 18.135], [0.243, 4.414, 23.893], [10.286, 3.133, 14.16], [3.14, 1.094, 16.4], [2.072, 7.768, 17.958], [2.634, 1.037, 18.266], [4.83, 5.17, 16.016], [6.865, 7.913, 22.417], [1.422, 3.257, 12.021], [2.729, 2.67, 22.136], [4.441, 7.556, 14.908], [10.368, 8.139, 18.212], [3.602, 6.283, 18.486], [0.205, 2.66, 21.937], [5.205, 2.655, 19.78], [7.984, 6.164, 22.126], [9.275, 8.128, 20.349], [5.45, 2.676, 21.936], [6.866, 0.918, 22.418], [2.729, 9.669, 22.124], [0.193, 9.52, 19.787], [5.492, 0.92, 23.884], [7.955, 1.233, 18.325], [5.547, 9.677, 19.572], [8.303, 7.911, 23.945], [8.784, 5.828, 19.033], [7.978, 2.67, 22.131], [3.053, 7.922, 23.943], [9.494, 0.64, 19.518], [4.2, 2.67, 23.522], [1.516, 7.893, 20.301], [1.614, 0.918, 22.418], [8.875, 3.074, 19.068], [3.053, 0.916, 23.943], [1.077, 5.973, 18.304], [0.202, 9.669, 21.932], [5.494, 7.918, 23.889], [5.213, 7.16, 16.659], [7.639, 4.453, 18.162], [3.052, 4.421, 23.953], [4.201, 6.169, 23.522], [10.416, 6.486, 19.875], [5.452, 9.664, 21.929], [7.034, 7.684, 16.331], [2.191, 4.276, 16.518], [6.419, 2.682, 18.049], [0.208, 6.163, 21.939], [1.143, 2.557, 18.216], [0.243, 0.913, 23.891], [7.976, 9.665, 22.135], [8.971, 1.515, 16.714], [3.764, 2.897, 18.278], [2.769, 9.706, 14.408], [2.084, 7.504, 16.094], [4.001, 3.106, 16.082], [2.972, 5.879, 14.916], [10.355, 3.172, 16.326], [1.418, 0.923, 20.317], [6.624, 1.061, 20.26], [8.93, 7.576, 7.484], [6.602, 7.271, 13.36], [7.369, 3.279, 14.258], [8.084, 7.831, 18.226], [7.1, 9.874, 18.317], [8.633, 4.415, 16.508], [6.298, 6.025, 18.198]]}, "structure_after_r2SCAN": {"cell_angstrom": [10.5, 10.5, 29.0], "elements": "Si O Si O O Si Si O Si O O O O Si O Si O O O O Si O Si O O Si Si Si O O O O Si O O Si O O O Si O O O Si O Si O O O O O O O Si Si O O O O O O O Si Si Si O Si O O Si O O Hf Hf Hf Hf Hf O O O Hf Hf O Hf Hf O O O O O O Hf O O O O O O Hf Hf O Hf O O O O O O Hf O O O Hf O Hf O Hf Hf O O O O O Hf O Hf O O O O O Hf Hf O Hf Hf O O O O O O O O O O Rb O Eu Eu Eu O O Rb Rb Rb Eu O O O", "tags": "1111001010010000000001011110000101010010101000101011001100011111111100112221222221112211211212121111121211121212221211212212121212211221211121221111111111111111", "positions_angstrom": [[6.989, 4.724, 8.898], [5.748, 2.116, 11.353], [10.354, 3.169, 12.639], [2.296, 5.726, 12.794], [0.617, 8.298, 5.539], [5.634, 7.336, 8.219], [5.487, 3.787, 11.233], [6.863, 6.361, 8.669], [2.928, 3.037, 12.524], [8.092, 10.269, 7.615], [0.619, 5.64, 5.675], [4.856, 8.001, 9.437], [3.835, 1.949, 5.049], [0.667, 4.243, 6.505], [4.625, 6.351, 7.393], [8.202, 0.136, 6.021], [4.425, 3.103, 7.29], [7.179, 9.641, 5.209], [0.771, 4.534, 8.103], [8.822, 2.155, 8.249], [4.677, 1.736, 8.129], [5.691, 4.089, 9.57], [8.435, 2.931, 6.882], [2.476, 9.348, 9.565], [3.868, 3.867, 11.456], [2.198, 6.754, 11.645], [4.426, 1.222, 11.013], [1.352, 7.004, 6.135], [7.817, 1.752, 5.898], [5.42, 7.312, 5.047], [9.778, 3.491, 6.182], [10.338, 8.587, 9.689], [3.579, 0.453, 5.692], [6.413, 4.678, 12.113], [2.006, 3.444, 6.072], [3.829, 8.855, 10.368], [9.753, 10.49, 5.54], [1.272, 7.04, 7.768], [0.833, 7.669, 11.884], [5.799, 8.831, 5.613], [9.552, 1.898, 11.91], [2.869, 7.014, 5.586], [4.692, 10.115, 10.895], [7.788, 0.97, 8.664], [6.238, 1.427, 8.452], [0.658, 9.84, 6.037], [8.205, 4.615, 9.921], [2.009, 0.063, 5.482], [10.187, 6.035, 9.719], [0.725, 9.852, 7.646], [8.188, 0.49, 10.132], [9.732, 4.574, 12.017], [3.978, 0.544, 7.27], [3.627, 3.347, 5.894], [9.961, 8.202, 11.26], [0.391, 0.531, 10.055], [5.976, 8.555, 7.206], [4.214, 4.76, 5.296], [7.401, 4.099, 7.405], [2.201, 6.115, 10.084], [3.29, 3.294, 14.043], [3.898, 1.697, 9.53], [9.154, 5.506, 10.875], [1.082, 5.895, 8.967], [9.56, 0.568, 11.04], [3.303, 1.442, 12.14], [0.935, 9.727, 9.255], [9.525, 9.648, 11.886], [4.566, 9.791, 5.131], [4.319, 6.324, 5.791], [8.78, 7.052, 11.396], [3.382, 7.897, 11.575], [6.539, 4.148, 22.446], [9.126, 2.395, 23.545], [3.876, 9.397, 23.538], [2.184, 4.265, 18.706], [9.128, 9.395, 23.542], [7.98, 0.648, 23.97], [5.13, 5.896, 21.962], [2.408, 5.897, 22.158], [1.292, 4.148, 22.449], [4.899, 5.752, 19.9], [5.999, 7.601, 20.264], [-0.251, 2.177, 19.941], [9.126, 5.894, 23.544], [5.17, 4.151, 23.921], [0.806, 4.037, 20.294], [3.68, 4.14, 20.215], [-0.08, 7.65, 23.911], [3.898, 0.478, 19.601], [6.215, 4.111, 20.237], [1.293, 7.648, 22.441], [1.432, 9.501, 18.354], [7.978, 4.148, 23.973], [4.222, 8.403, 18.197], [-0.081, 4.143, 23.919], [10.123, 3.083, 14.192], [2.873, 0.827, 16.509], [1.772, 7.498, 18.042], [2.32, 0.774, 18.365], [4.621, 4.973, 16.099], [6.542, 7.643, 22.443], [1.368, 3.114, 12.096], [2.405, 2.4, 22.161], [4.202, 7.344, 14.949], [10.099, 7.856, 18.252], [3.314, 6.036, 18.56], [-0.119, 2.39, 21.963], [4.904, 2.385, 19.847], [7.66, 5.894, 22.151], [9.002, 7.863, 20.382], [5.127, 2.406, 21.962], [6.543, 0.648, 22.443], [2.405, 9.398, 22.15], [-0.103, 9.26, 19.831], [5.169, 0.649, 23.91], [7.646, 0.977, 18.342], [5.247, 9.433, 19.642], [7.979, 7.641, 23.97], [8.508, 5.514, 19.101], [7.655, 2.4, 22.156], [2.729, 7.652, 23.968], [9.195, 0.369, 19.499], [3.876, 2.399, 23.548], [1.218, 7.628, 20.331], [1.29, 0.648, 22.444], [8.598, 2.797, 19.018], [2.729, 0.646, 23.969], [0.798, 5.689, 18.355], [-0.122, 9.399, 21.957], [5.17, 7.648, 23.914], [4.941, 6.961, 16.716], [7.315, 4.201, 18.234], [2.729, 4.151, 23.978], [3.878, 5.898, 23.547], [10.12, 6.217, 19.923], [5.128, 9.394, 21.955], [6.732, 7.515, 16.338], [2.014, 3.995, 16.593], [6.087, 2.43, 18.068], [-0.115, 5.893, 21.964], [0.845, 2.288, 18.269], [-0.081, 0.643, 23.917], [7.652, 9.395, 22.161], [8.614, 1.249, 16.687], [3.436, 2.604, 18.401], [2.44, 9.452, 14.626], [1.813, 7.248, 16.174], [3.894, 2.815, 16.213], [2.742, 5.62, 14.987], [10.035, 2.964, 16.436], [1.094, 0.658, 20.342], [6.322, 0.814, 20.285], [8.942, 7.575, 7.531], [6.56, 7.104, 13.614], [7.156, 3.103, 14.288], [7.787, 7.578, 18.299], [6.77, 9.653, 18.36], [8.254, 4.208, 16.541], [6.026, 5.806, 18.241]]}, "run_times": ["melt and quench of 2 cells with the learned potential PET-MAD, 64 runs (160 atoms): 1,997 to 6,272 s each on 4 vCPUs (AMD EPYC, Intel Xeon).", "r²SCAN relaxation in VASP, 124 runs (160 atoms): 859 to 5,820 s each on 16 vCPUs (AMD EPYC, Intel Xeon).", "HSE06 single point in VASP, 4 runs (160 atoms): 1,174 to 1,704 s each on 16 vCPUs (AMD EPYC).", "r²SCAN relaxation in VASP, with no result as it passed its time limit: 24,004 s on 16 vCPUs (AMD EPYC)."]}